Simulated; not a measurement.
{"formula": "KHgPdF6", "space_group": "C2", "property": "orbital make-up of the electronic states", "method": {"name": "r²SCAN, with Löwdin's projections of the states", "program": "our DFT code", "known_error": "In our tests on 61 crystals, our DFT code and VASP agreed within 0.05 eV on a centre and 1 point on a share nine times in ten, but another choice of orbitals often changes a share by 10 to 60% of itself, and typically moves a centre by 0.1 eV, or by 0.3 for an early metal's d and 0.7 for a metal's p."}, "notes": ["Our DFT code projects the states on free atoms' orbitals, made orthogonal by Löwdin's method, and our own script averages over energy, so counts and shares are approximate.", "A shell's centre is the mean energy of the middle 80% of its filled states, over all its element's atoms, and its marks are the means around their 10% and 90% points. Its count includes its share of the bonds, so a formally empty shell has one too.", "What a shell has below the lowest energy that is counted, as in the 2s bands of N, O and F, is left out, so its count can be short.", "Energies are from the valence-band top, and states are counted down to −12 eV, or −17 for K 3p and Hg 5d. A shell may have gaps between its marks, so its centre is a mean and needn't be a level. Weight in a distant band can pull a mark far out, and the centre too.", "The shares of the highest filled and the lowest empty state are means over any states that are degenerate with them. Those within 0.3 eV can differ, since a flatter band nearby can outweigh that state.", "The rest of the states lies in shells that aren't named, such as most elements' outer s, or in no orbital, as between the atoms. Most metals' empty p shells aren't projected on, so their neighbours' counts and shares take in part of that weight.", "These states are calculated without spin–orbit coupling, which would split Hg 5d.", "The remaining notes are on the crystal's structure and ground state.", "r²SCAN can choose the wrong magnetic order, or give one to a crystal that really has none."], "caution": "The crystal's structure or ground state is in some doubt; see the notes after the results.", "values": {"filled_shells": {"K 3p": {"electrons_per_atom": 6.0, "centre_eV": -11.2, "lower_mark_eV": -11.2, "upper_mark_eV": -11.2}, "Hg 5d": {"electrons_per_atom": 9.9, "centre_eV": -4.96, "lower_mark_eV": -6.2, "upper_mark_eV": -2.2}, "Pd 4d": {"electrons_per_atom": 7.9, "centre_eV": -2.97, "lower_mark_eV": -6.1, "upper_mark_eV": -0.8}, "F 2p": {"electrons_per_atom": 5.6, "centre_eV": -3.69, "lower_mark_eV": -5.9, "upper_mark_eV": -1.7}}, "shares_within_0.3_eV_of_the_valence_band_top_percent": {"Pd 4d": 49, "F 2p": 46, "Hg 5d": 1, "the rest": 4}, "shares_within_0.3_eV_of_the_conduction_band_bottom_percent": {"Pd 4d": 54, "F 2p": 41, "the rest": 5}, "shares_of_the_highest_filled_state_percent": {"Pd 4d": 49, "F 2p": 47, "Hg 5d": 1, "the rest": 4}, "shares_of_the_lowest_empty_state_percent": {"Pd 4d": 54, "F 2p": 40, "the rest": 5}, "other_spins_edge_below_the_valence_band_top_eV": 0.93, "other_spins_edge_above_the_conduction_band_bottom_eV": 0.32, "top_and_bottom_have_opposite_spins": false}, "structure": {"cell": {"a": 6.085, "b": 9.732, "c": 5.4, "beta": 91.84}, "sites": [["K", "2a", 0, 0, 0], ["Hg", "2b", 0, 0.6773, 0.5], ["Pd", "2b", 0, 0.3311, 0.5], ["F", "4c", 0.1413, 0.4793, 0.6939], ["F", "4c", 0.1521, 0.1887, 0.6965], ["F", "4c", 0.2086, 0.8198, 0.7264]], "relaxed_in": "r²SCAN", "starting_structure": "a calculated one from the Alexandria database"}, "ground_state": {"method": "r²SCAN", "program": "our DFT code", "energy_above_hull_meV_per_atom": 68, "magnetic_order": "ferromagnetic", "kind_of_order_is_decided_in_this_method": false}, "notes_on_the_results": {"notes": ["The highest energy at which K 3p holds most of the states is −11.17 eV, and the next band begins 4.55 eV above that.", "The remaining notes are on the crystal's structure and ground state.", "The magnetic order is undecided, since the lowest states are too close to rank with confidence.", "Without a U, the gap in r²SCAN of a compound with moments on an open d shell can be several times too narrow."]}, "run_times": {"this_property": ["Our DFT code, r²SCAN single point with density of states (9 atoms, 5×5×5 k-mesh, 11×11×11 k-mesh for the density of states, spin-polarised): 2.0 min on 16 vCPUs (Intel Xeon)."]}}